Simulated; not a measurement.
{"formula": "CsNaTiO3", "space_group": "Cmcm", "property": "point defect", "of": {"defect": "Na on Ti's site"}, "method": {"name": "HSE06 supercell at one k-point, with the atoms held where r²SCAN left them after a search in PBEsol, and corrected for its size", "program": "VASP 6.6.1, with our DFT code for the band gap and the permittivities, and pydefect 0.10.1 for the correction"}, "notes": ["Charges from +1 to −3 were calculated, in a supercell of 72 atoms whose images lie 11.2 Å apart. There, at one mean-value k-point, away from Γ, VASP relaxed 21 defect structures with PBEsol, and then, with r²SCAN, the best at each charge that the defect held. A relaxation stops, often at its first step in the second functional, once it is predicted to gain under 4 meV more in the first or 8 meV in the second, and that gain is counted. One that runs out of steps may have up to 50 meV left. The size correction (after Kumagai and Oba) uses a static permittivity of 7.4 to 16.1 by axis.", "The remaining notes are on the crystal's structure and ground state.", "In a wide-gap oxide of Ti, V, Nb, Ta, Mo or W, the gap in r²SCAN is typically 0 to 15% below the measured edge of absorption, by our tests."], "caution": "Some of these results are doubtful; see the notes after them.", "structure": {"cell": {"a": 6.007, "b": 11.207, "c": 5.627}, "sites": [["Cs", "4c", 0, 0.2317, 0.25], ["Na", "4c", 0, 0.9265, 0.25], ["Ti", "4c", 0, 0.5484, 0.25], ["O", "4c", 0, 0.7045, 0.25], ["O", "8e", 0.2885, 0, 0]], "relaxed_in": "r²SCAN", "starting_structure": "a calculated one from the Materials Project"}, "values": {"stable_charges": null, "transition_levels": null}, "ground_state": {"method": "r²SCAN", "program": "our DFT code", "energy_above_hull_meV_per_atom": 0, "magnetic_order": "none"}, "notes_on_the_results": {"notes": ["VASP then ran HSE06 on five of the defect's structures and on the perfect cell, with the atoms held. Those are the states that were stable in r²SCAN or might become so, and the hybrid hasn't tested any other charge. The valence-band top is the perfect cell's highest level, moved by r²SCAN's step from its k-point to the true top, and the gap of 5.2 eV is HSE06's by our DFT code.", "Its levels in HSE06 aren't settled, since not every run finished soundly.", "Counting from the valence-band top, the study from r²SCAN's energies, in the same gap, has (+1/0) at 0.37 eV; (0/−1) at 1.79 eV; (−1/−2) at 2.27 eV; (−2/−3) at 3.53 eV. Not all of that study's levels are settled.", "These further numbers aren't settled. By HSE06's own states, at 0, −1, −2 and −3, (0/−1) lies 1.86 eV above the valence-band top, (−1/−2) lies 2.42 eV above the valence-band top and (−2/−3) lies 1.57 eV below the conduction-band bottom."], "on_the_method": {"known_error": "This sort of defect wasn't checked systematically, but donors' levels deeper than 0.1 eV were 0.3 eV from measured ones on average, and anion vacancies' 0.5 eV."}}, "run_times": {"this_property": ["Our DFT code, r²SCAN single point (12 atoms, 48 k-points): 11 s on 4 vCPUs (Intel Xeon).", "Our DFT code, HSE06 single point with band energies, 2 runs (12 atoms, 36 k-points, bands at 1 k-point): 20 s each on 16 vCPUs (AMD EPYC).", "Our DFT code, r²SCAN single point with band energies (12 atoms, 90 k-points, bands at 4 k-points): 15 s on 4 vCPUs (Intel Xeon).", "Our DFT code, r²SCAN DFPT Γ-point phonons, permittivity and Born charges with their ground state (12 atoms, 48 k-points, further k-points of its own for the field's response): 19 s on 16 vCPUs (AMD EPYC).", "pydefect, finite-size charge corrections, 25 runs: 2 to 4 s each on 4 vCPUs, summing to 64 s.", "Its runs, timed or not, include those on the perfect crystal, and the semilocal search for the defect's structures."]}}